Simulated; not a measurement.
{"formula": "Pr2Pd3Ge5", "space_group": "Ibam", "property": "orbital make-up of the electronic states", "method": {"name": "r²SCAN, with Löwdin's projections of the states", "program": "our DFT code", "known_error": "In our tests on 61 crystals, our DFT code and VASP agreed within 0.05 eV on a centre and 1 point on a share nine times in ten, but another choice of orbitals often changes a share by 10 to 60% of itself, and typically moves a centre by 0.1 eV, or by 0.3 for an early metal's d and 0.7 for a metal's p."}, "notes": ["Our DFT code projects the states on free atoms' orbitals, made orthogonal by Löwdin's method, and our own script averages over energy, so counts and shares are approximate.", "A shell's centre is the mean energy of the middle 80% of its filled states, over all its element's atoms, and its marks are the means around their 10% and 90% points. Its count includes its share of the bonds, so a formally empty shell has one too.", "Energies are from the Fermi level, and states are counted down to −12 eV, or −17 for Pr 5d, Ge 4s and Ge 4p. A shell may have gaps between its marks, so its centre is a mean and needn't be a level. Weight in a distant band can pull a mark far out, and the centre too.", "Densities of states are of both spins, and are converged to about 5%, except beside narrow peaks and in dips. Those at the Fermi level are averaged over about 0.1 eV, so beside a steep edge they take in its tail.", "The rest of the states lies in shells that aren't named, such as most elements' outer s, or in no orbital, as between the atoms. Most metals' empty p shells aren't projected on, so their neighbours' counts and shares take in part of that weight.", "The d shell of Pr is wide enough to take in part of the neighbours' states, so its weight in the filled states and at the Fermi level can be too high.", "The remaining notes are on the crystal's structure and ground state.", "Pr is calculated as trivalent, with its 4f electrons held in the core, so their moment and levels are left out. Its PAW file is pslibrary's, regenerated with an added f projector that was set by agreement with VASP."], "structure": {"cell": {"a": 10.199, "b": 12.123, "c": 6.225}, "sites": [["Pr", "8j", 0.2331, 0.3706, 0], ["Pd", "4a", 0, 0, 0.25], ["Pd", "8j", 0.1084, 0.6394, 0], ["Ge", "4b", 0.5, 0, 0.25], ["Ge", "8g", 0, 0.2258, 0.25], ["Ge", "8j", 0.154, 0.1072, 0]], "relaxed_in": "r²SCAN", "starting_structure": "a calculated one from the Open Quantum Materials Database"}, "values": {"filled_shells": {"Pr 5d": {"electrons_per_atom": 2.2, "centre_eV": -2.75, "lower_mark_eV": -8.0, "upper_mark_eV": -0.5}, "Pd 4d": {"electrons_per_atom": 9.2, "centre_eV": -3.99, "lower_mark_eV": -5.6, "upper_mark_eV": -2.2}, "Ge 4s": {"electrons_per_atom": 1.4, "centre_eV": -8.99, "lower_mark_eV": -11.5, "upper_mark_eV": -3.2}, "Ge 4p": {"electrons_per_atom": 2.7, "centre_eV": -3.57, "lower_mark_eV": -7.3, "upper_mark_eV": -0.9}}, "states_at_the_fermi_level_per_eV_per_atom": 0.3, "mean_states_per_eV_per_atom_in_ranges_from_the_fermi_level": {"−1.5 to 0 eV": 0.41, "−0.3 to 0 eV": 0.3, "0 to 0.3 eV": 0.32, "0 to 1.5 eV": 0.37}, "shares_at_the_fermi_level_percent": {"Ge 4p": 39, "Pr 5d": 22, "Pd 4d": 22, "Ge 4s": 11, "the rest": 5}, "states_at_the_fermi_level_per_eV_per_atom_of_its_element": {"Pr 5d": 0.34, "Pd 4d": 0.22, "Ge 4s": 0.068, "Ge 4p": 0.23}}, "ground_state": {"method": "r²SCAN", "program": "our DFT code", "energy_above_hull_meV_per_atom": 0, "magnetic_order_without_4f_moments": "none"}, "notes_on_the_results": {"notes": ["Within 1.5 eV of the Fermi level the density of states, per eV and atom and averaged over about 0.1 eV, is highest (0.61) at −1.30 eV. Within 1.5 eV of the Fermi level it is lowest (0.29) at −0.35 eV."]}, "run_times": {"this_property": ["Our DFT code, r²SCAN single point with density of states (20 atoms, 7×7×7 k-mesh, 13×13×13 k-mesh for the density of states): 2.7 min on 16 vCPUs (AMD EPYC)."]}}